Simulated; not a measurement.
{"formula": "La3Co2Zn3", "space_group": "Cmcm", "property": "magnetic ground state among collinear orders", "method": {"name": "r²SCAN", "program": "dft", "known_error": "On metals of V to Ni other than oxides and halides in our tests, it told rightly whether a magnet has a net moment or is an antiferromagnet in 82 of 96, made strong magnets' net moments 14% too large on average, and gave moments to 13 of 22 that have no magnetic order. Its competing phases and elements may have used any of our builds. Put on one zero, their energies agreed within 0.13 meV per atom in nine of ten, but about one magnetic run in fifty ended in another state."}, "notes": ["The moments are spins alone, and a site's is that within a sphere whose radius is about 0.4 of its atom's shortest bond.", "r²SCAN puts the magnetic metals Cr, Fe and Co too low in energy beside many of their compounds, so one that has been made can seem unstable, most of all where that element is among its competing phases.", "Plain r²SCAN's moments in the antiferromagnetic metals that we tested were about right where the measured ones are large, but 1 to 2 μB too high where those are about 2 μB or less. Plain r²SCAN also gives moments, small or large, to many metals that have no magnetic order."], "caution": "Some of these results are doubtful; see the notes after them.", "values": {"magnetic_order": "antiferromagnetic", "kind_of_order_is_decided_in_this_method": true, "net_moment_μB_per_formula_unit": 0.0, "site_moments_μB": {"Co": [1.42, -1.42]}, "list_of_orders": [{"order": "the ground state's order (spins opposed in none of the Co–Co pairs at 3.88 Å, all at 4.34 Å, all at 4.46 Å and all at 5.79 Å)", "energy_meV_per_magnetic_atom": -35}, {"order": "spins opposed in none of the Co–Co pairs at 3.88 Å, none at 4.34 Å, all at 4.46 Å and all at 5.79 Å", "energy_meV_per_magnetic_atom": -28}, {"order": "spins opposed in none of the Co–Co pairs at 3.88 Å, all at 4.34 Å, none at 4.46 Å and all at 5.79 Å", "energy_meV_per_magnetic_atom": -22}, {"order": "spins opposed in none of the Co–Co pairs at 3.88 Å, all at 4.34 Å, all at 4.46 Å and none at 5.79 Å", "energy_meV_per_magnetic_atom": -18.2}, {"order": "parallel spins", "energy_meV_per_magnetic_atom": 0}, {"order": "spins opposed in all of the Co–Co pairs at 3.88 Å, half at 4.34 Å, none at 4.46 Å and half at 5.79 Å", "energy_meV_per_magnetic_atom": 39}]}, "structure": {"cell": {"a": 3.849, "b": 10.937, "c": 16.733}, "sites": [["La", "4c", 0, 0.1707, 0.25], ["La", "8f", 0, 0.451, 0.1047], ["Co", "8f", 0, 0.2581, 0.6168], ["Zn", "4c", 0, 0.8793, 0.25], ["Zn", "8f", 0, 0.1786, 0.0312]], "relaxed_in": "r²SCAN", "starting_structure": "a calculated one from the Alexandria database"}, "ground_state": {"method": "r²SCAN", "program": "dft", "energy_above_hull_meV_per_atom": 97}, "notes_on_the_results": {"notes": ["By their coarse meshes of k-points, the list's energies can be several meV off.", "Spins are parallel out to 3.85 Å, and opposed in all of the Co–Co pairs at 4.36 Å and in all at 4.46 Å. The spins form alternating (012) layers, 3.3 Å apart.", "This is the lowest state found from 14 collinear starts. The list's distances and energies, per Co, are from rougher runs with fewer k-points, on the structure relaxed from parallel spins. With the two compared states relaxed and with the full k-points, this state lies 40 meV per Co below parallel spins. The list leaves out further states, from −11.8 up."]}}